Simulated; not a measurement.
{"formula": "Na2MnSnSe4", "space_group": "I-4", "property": "magnetic ground state among collinear orders", "method": {"name": "r²SCAN+rVV10", "program": "dft", "known_error": "On insulators without a U in our tests, it told rightly whether a magnet has a net moment or is an antiferromagnet in 124 of 135, missed measured ordered moments by 0.4 μB on average, and gave an order to 9 of 22 that really have none. Its competing phases and elements may have used any of our builds. Put on one zero, their energies agreed within 0.13 meV per atom in nine of ten, but about one magnetic run in fifty ended in another state."}, "notes": ["The moments are spins alone, and a site's is that within a sphere whose radius is about 0.4 of its atom's shortest bond.", "The values with spin–orbit coupling rest on a further run, with no atom moved and the spins started along c. All the others leave it out.", "Without a U, the gap in r²SCAN+rVV10 of a compound with moments on an open d shell can be several times too narrow."], "caution": "Some of these results are doubtful; see the notes after them.", "values": {"magnetic_order": "antiferromagnetic", "kind_of_order_is_decided_in_this_method": true, "net_moment_μB_per_formula_unit": 0.0, "site_moments_μB": {"Mn": [4.26, -4.26]}, "with_spin_orbit": {"sizes_of_spin_moments_μB": {"Mn": 4.26}}, "without_it_on_the_same_k_points": {"sizes_of_spin_moments_μB": {"Mn": 4.26}}, "list_of_orders": [{"order": "the ground state's order (spins opposed in all of the Mn–Mn pairs at 6.80 Å and none at 6.86 Å)", "energy_meV_per_magnetic_atom": -8.4}, {"order": "spins opposed in half of the Mn–Mn pairs at 6.80 Å and all at 6.86 Å", "energy_meV_per_magnetic_atom": -6.5}, {"order": "spins opposed in half of the Mn–Mn pairs at 6.80 Å and half at 6.86 Å", "energy_meV_per_magnetic_atom": -6.0}, {"order": "parallel spins", "energy_meV_per_magnetic_atom": 0}]}, "structure": {"cell": {"a": 6.863, "c": 9.539}, "sites": [["Na", "2a", 0, 0, 0], ["Na", "2c", 0, 0.5, 0.25], ["Mn", "2b", 0, 0, 0.5], ["Sn", "2d", 0, 0.5, 0.75], ["Se", "8g", 0.2059, 0.258, 0.6144]], "relaxed_in": "r²SCAN+rVV10", "starting_structure": "a calculated one from the Open Quantum Materials Database"}, "ground_state": {"method": "r²SCAN+rVV10", "program": "dft", "energy_above_hull_meV_per_atom": 36}, "notes_on_the_results": {"notes": ["By their coarse meshes of k-points, the list's energies can be several meV off.", "Spins are opposed in all of the Mn–Mn pairs at 6.80 Å and in none at 6.86 Å. The spins form alternating (001) layers, 4.8 Å apart. With its spins parallel, the net moment is 5.00 μB per formula unit, which counts the spin outside the spheres too.", "This is the lowest state found from four collinear starts. The list's distances and energies, per Mn, are from rougher runs with fewer k-points, on the structure relaxed from parallel spins. With the full k-points, and relaxed only where that promised a gain, this state lies 8.2 meV per Mn below parallel spins. Relaxing this order promised next to no gain, so its structure is the one to which the parallel start relaxed."]}}